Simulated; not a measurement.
{"formula": "Ag3Bi3NpS8", "space_group": "R-3m", "property": "relaxed structure and formation energy", "method": {"name": "r²SCAN", "program": "dft", "known_error": "On compounds of Pa to Cm in our tests, with or without rVV10, it missed over 50 measured formation enthalpies by 0.07 to 0.08 eV per atom and 147 volumes by 2.2% on average."}, "notes": ["A learned potential took the relaxation's first steps, and DFT finished it. No distortion of lower symmetry was looked for, except any that an order of spins or orbitals brings, so the crystal may be unstable against one.", "The hull is built from a list of measured and predicted phases of these elements, in the same method. Most of those were relaxed by a learned potential and then loosely by DFT, which in a few left the potential's cell as it was.", "In our tests the cohesive energies of 22 transition metals missed by 0.4 eV per atom on average, and a compound carries its elements' errors in proportion.", "In our tests the cohesive energies of Th to Cm missed by up to 1 eV per atom.", "Without spin–orbit coupling, which lowers free atoms of Tl, Pb, Bi and Po, the cohesive energy is too high.", "A label such as S1 counts that element's sites, in the structure's order.", "Our list of phases has no other structure of this formula, so none was compared.", "A partly filled 5f shell has several states in r²SCAN, and a calculation can end in one that is up to 0.1 eV per atom above the lowest, with another gap and another ranking of the magnetic orders.", "The moments on neptunium are the spins alone, without the orbital moment, which opposes the spin and is usually as large or larger. The real moments on neptunium, and their order, may be quite different, or they may vanish.", "Neptunium has no stable isotope, so this crystal is radioactive.", "r²SCAN can choose the wrong magnetic order, or give one to a crystal that really has none."], "caution": "Some of these results are doubtful; see the notes after them.", "values": {"formation_energy_eV_per_atom": -0.626, "energy_above_hull_meV_per_atom": 8, "cohesive_energy_eV_per_atom": 3.52, "band_gap_eV": 0.61, "gap_is_direct": false, "least_direct_gap_eV": 0.86, "density_g_per_cm3": 6.8, "volume_Å3_per_atom": 23.5, "magnetic_order": "ferromagnetic", "kind_of_order_is_decided_in_this_method": false, "net_moment_μB_per_formula_unit": 3.0, "dimensions_of_bonding": 3, "is_polar": false, "nearest_neighbours_Å": {"Np–S": 2.72, "Ag–S": 2.77, "Bi–S": 2.83}, "neighbours": {"Ag": "6 S (2 at 2.77 and 4 at 2.79 Å) [AgS₆ octahedron, angles 86 to 94°]", "Bi": "6 S (4 at 2.83 and 2 at 2.84 Å) [BiS₆ octahedron, angles 84 to 96°]", "Np": "6 S at 2.72 Å [NpS₆ octahedron]", "S1": "3 Ag at 2.77 Å and 3 Bi at 2.84 Å", "S2": "1 Np at 2.72 Å, 2 Ag at 2.79 Å and 2 Bi at 2.83 Å"}, "shortest_distances_of_other_pairs_Å": {"Ag–Bi": 3.88, "Ag–Np": 3.88}, "lowest_mixture_of_other_formulas": [{"formula": "AgBiS2", "space_group": "P3_121", "share_of_atoms": 0.8, "formation_energy_eV_per_atom": -0.32, "structure_is_from": "our own calculations"}, {"formula": "Np3S5", "space_group": "Pnma", "share_of_atoms": 0.133, "formation_energy_eV_per_atom": -2.105, "structure_is_from": "the Materials Project"}, {"formula": "NpS3", "space_group": "P2_1/m", "share_of_atoms": 0.067, "formation_energy_eV_per_atom": -1.451, "structure_is_by_analogy": true}], "energy_above_that_mixture_meV_per_atom": 8}, "structure": {"cell": {"a": 8.108, "c": 18.572}, "sites": [["Ag", "9d", 0.5, 0, 0.5], ["Bi", "9e", 0.5, 0, 0], ["Np", "3a", 0, 0, 0], ["S", "6c", 0, 0, 0.2468], ["S", "18h", 0.1604, 0.8396, 0.0819]], "relaxed_in": "r²SCAN", "before_relaxation": {"source": "a calculated one from the Alexandria database", "space_group": "R-3m", "cell": {"a": 8.138, "c": 18.643}, "sites": [["Ag", "9d", 0.5, 0, 0.5], ["Bi", "9e", 0.5, 0, 0], ["Np", "3a", 0, 0, 0], ["S", "6c", 0, 0, 0.2465], ["S", "18h", 0.1597, 0.8403, 0.0817]]}}, "notes_on_the_results": {"notes": ["Through its 6 S, Ag shares edges with 4 Ag, 4 Bi and 2 Np, and corners with 6 Bi. Through its 6 S, Bi shares edges with 4 Ag, 4 Bi and 2 Np, and corners with 6 Ag. Through its 6 S, Np shares edges with 6 Ag and 6 Bi.", "The formation energy is relative to fcc Ag, rhombohedral Bi, α-Np and orthorhombic S₈.", "The magnetic order is undecided, since the states that were compared may fill their orbitals differently.", "The band gap is indirect, from the zone-boundary point k = (0, 0.5, 1) to Γ. Both edges of the gap belong to the majority spin. The least direct gap within one spin lies at the zone-boundary point k = (0, 0.5, 1). r²SCAN puts the filled 5f levels of neptunium too high and the empty ones too low, so the real gap may be much wider than r²SCAN's. The calculation leaves out spin–orbit coupling, which may narrow or close its gap. In our tests on 266 insulators with bismuth, it took 0.45 eV off the gap in the median, and up to 1.7. Here k is in the reciprocal axes of the conventional cell.", "Its bands and formation energy have no values with spin–orbit coupling, since the further runs for that didn't find the crystal's gap again, even without the coupling. In r²SCAN their gaps are 0.24 eV with it and 0.94 eV without it, on their own k-mesh."]}, "run_times": {"relaxation_and_ground_state": ["The learned potential PET-OMat, first guess at the structure, which DFT may not use (15 atoms): 9 s on 4 vCPUs (Intel Xeon).", "r²SCAN single point, 4 runs (15 atoms): from 20 s (3×3×3 k-mesh, spin-polarised) to 27 s (4×4×4 k-mesh, spin-polarised, light settings) on 4 vCPUs, summing to 97 s.", "r²SCAN single point, 9 runs (spin-polarised): from 19 s (30 atoms, 25 k-points, light settings) to 4.3 min (30 atoms, 64 k-points) on 16 vCPUs (Intel Xeon), summing to 11 min.", "r²SCAN relaxation, 3 runs (spin-polarised): from 95 s (15 atoms, 4×4×4 k-mesh, 6 steps) to 3.9 min (30 atoms, 36 k-points, 2 steps) on 16 vCPUs (Intel Xeon), summing to 7.2 min.", "r²SCAN single point with band energies, 2 runs (15 atoms, 5×5×5 k-mesh, spin-polarised): 33 s (bands at 17 k-points) and 1.8 min (bands at 61 k-points) on 16 vCPUs (Intel Xeon).", "r²SCAN single point with band energies (15 atoms, 50 k-points, bands at 10 k-points, spin-polarised): 47 s on 4 vCPUs (AMD EPYC).", "r²SCAN+SOC single point with band energies, 2 runs (15 atoms, 50 k-points): 76 s (bands at 10 k-points) and 8.3 min (with a search for the band edges over many further k-points) on 16 vCPUs.", "Together these used 8.2 vCPU-hours."]}}